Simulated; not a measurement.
{"formula": "SrNi4Ga2", "space_group": "I4/mcm", "property": "electric field gradients and quadrupole couplings", "method": {"name": "r²SCAN", "program": "our DFT code", "known_error": "In our tests on 74 crystals, 83 quadrupole couplings of various elements lay typically 10% from the measured ones, and within 25% four times in five, though small ones can be far off."}, "notes": ["The gradients are for atoms at rest. Vzz is the tensor's principal value of largest size. A coupling is the size of eQVzz/h, for the isotope's tabulated quadrupole moment Q (Stone, IAEA, INDC(NDS)-0833, 2021).", "The gradient at Ni is less sure than the known error says. In our repeats of gradients over 0.3 × 10²¹ V/m² that passed our other checks, our DFT code's and VASP's sizes differed by over a quarter at 17 of 48 sites of Ni and 12 of 44 of Ir, against 4% of all others."], "caution": "Some of these results are doubtful; see the notes after them.", "structure": {"cell": {"a": 7.531, "c": 7.366}, "sites": [["Sr", "4a", 0, 0, 0.25], ["Ni", "16l", 0.1369, 0.6369, 0.1611], ["Ga", "8h", 0.3418, 0.8418, 0]], "relaxed_in": "r²SCAN", "starting_structure": "a calculated one, made by putting other elements into a structure from the Materials Project or the Crystallography Open Database and relaxing it with the learned potential PET-OMat"}, "values": {"sites": {"Sr": {"Vzz_1e21_V_per_m2": 11.8, "asymmetry": 0.0, "isotope": "87Sr", "quadrupole_coupling_size_MHz": 86.8, "highest_NQR_line_MHz": 14.5}, "Ni": {"Vzz_1e21_V_per_m2": -2.38, "asymmetry": 0.37, "isotope": "61Ni", "quadrupole_coupling_size_MHz": 9.32, "highest_NQR_line_MHz": 4.77}, "Ga": {"Vzz_1e21_V_per_m2": 5.84, "asymmetry": 0.25, "Vzz_axis": "at right angles to c", "isotope": "69Ga", "quadrupole_coupling_size_MHz": 24.1, "highest_NQR_line_MHz": 12.2}}}, "ground_state": {"method": "r²SCAN", "program": "our DFT code", "energy_above_hull_meV_per_atom": 46, "magnetic_order": "none"}, "notes_on_the_results": {"notes": ["By Löwdin's projections, Ga's p orbital along the axis of Vzz holds 0.81 electrons, and the two across it 0.88 each on average. These counts move charge from anions to cations, so they compare only between sites with like neighbours, and to about 0.03 electron. In our tests an imbalance of under 0.2 electron followed the gradient poorly.", "At Sr and Ni, a coarser mesh of k-points may change the gradient by up to a quarter, or by 0.04 × 10²¹ V/m² where it is small."]}, "run_times": {"this_property": ["Our DFT code, r²SCAN single point with electric field gradients (14 atoms, 864 k-points): 15 s on 16 vCPUs (AMD EPYC).", "Our DFT code, r²SCAN single point with electric field gradients (14 atoms, 8×8×8 k-mesh): 29 s on 4 vCPUs (AMD EPYC).", "Our DFT code, r²SCAN single point (14 atoms, 8×8×8 k-mesh): 43 s on 4 vCPUs (AMD EPYC).", "Together these used 8.8 vCPU-minutes."]}}